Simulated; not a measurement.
{"formula": "Ca2MgSi2", "space_group": "P4/mbm", "property": "plasma frequency and Fermi velocity", "method": {"name": "r²SCAN", "program": "The DFT code and BoltzTraP2 26.3.1", "known_error": "In our tests on 28 metals, its plasma frequencies missed the measured ones by 13% in the median and were mostly too high, most of all in the magnets Fe and FeSn, at 1.7 and 2.6 times the measured."}, "notes": ["BoltzTraP2 interpolated the bands from 100 irreducible k-points. The sums over the Fermi surface are at 300 K, without spin–orbit coupling. The plasma frequency is Drude's, unscreened. All electrons are taken to have one mean free path λ, which isn't calculated. Correlations that make electrons heavier are left out.", "These are the figures of the magnetic order that is given, and can change much with that order."], "caution": "The crystal's structure or ground state is in some doubt; see the notes after the results.", "structure": {"cell": {"a": 7.238, "c": 4.483}, "sites": [["Ca", "4g", 0.1745, 0.6745, 0], ["Mg", "2b", 0, 0, 0.5], ["Si", "4h", 0.3835, 0.8835, 0.5]], "relaxed_in": "r²SCAN", "starting_structure": "a calculated one from the Alexandria database"}, "values": {"plasma_frequency_eV": 3.21, "rms_fermi_velocity_1e5_m_per_s": 4.36, "resistivity_times_mean_free_path_1e-16_ohm_m2": 23.0, "lowest_plasma_frequency_eV": 2.97, "highest_plasma_frequency_eV": 3.64, "resistivity_times_mean_free_path_along_best_axis_1e-16_ohm_m2": 14.9, "resistivity_times_mean_free_path_along_worst_axis_1e-16_ohm_m2": 31.6, "spin_polarisation_of_current_percent": 10}, "ground_state": {"method": "r²SCAN", "program": "dft", "energy_above_hull_meV_per_atom": 87, "magnetic_order": "ferromagnetic"}, "notes_on_the_results": {"notes": ["The plasma frequency is 2.97 eV in the ab plane and 3.64 along c, with a root mean square of 3.21.", "The resistivity times λ is 31.6 × 10⁻¹⁶ Ω m² in the ab plane and 14.9 along c, with a harmonic mean of 23.0.", "The mean plasma frequency is 2.38 eV for the majority spin and 2.15 eV for the minority spin, which add in squares. In these sums the two spins have 0.32 and 0.17 states per eV and atom, with root-mean-square velocities of 4.00 and 4.97 × 10⁵ m/s. With one relaxation time, the current's spin polarisation is 10%, in favour of the majority spin.", "The remaining notes are on the crystal's structure and ground state.", "DFT often gives a metal weak moments that the real one lacks, so this one's may not be real."]}, "run_times": {"this_property": ["r²SCAN single point with band energies, 3 runs (10 atoms, 384 k-points, spin-polarised): from 9 s (bands at 42 k-points) to 29 s (bands at 320 k-points) on 16 vCPUs, summing to 58 s.", "BoltzTraP2, band interpolation and Boltzmann transport, 2 runs (10 atoms, 10 bands): 5 s (42 irreducible k-points) and 7 s (100 irreducible k-points) on 4 vCPUs (AMD EPYC).", "Together these used 16 vCPU-minutes."]}}